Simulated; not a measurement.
{"material": "IrSi on ZnTe(001)", "family": "semiconductors under one contact", "design": {"semiconductor": "ZnTe", "face": "(001)", "contact": "IrSi"}, "name": "IrSi on ZnTe(001)", "semiconductor": "ZnTe", "semiconductor_face": "(001)", "contact": "IrSi", "contact_structure": "MnP type", "contact_space_group": "Pnma", "spin": "none, so any magnetic order is left out", "terminating_element": null, "segregated_element": null, "method": "Periodic cells of alternating semiconductor and contact, each with two interfaces and its own orientation of the contact, which takes the strain. The learned potential PET-MAD chose each cell's endings and arrangement. Our DFT code then relaxed all but the semiconductor's middle in r²SCAN (PAW, 480 eV). A barrier joins r²SCAN's Fermi level to the bulk's HSE06 band edges through the electrostatic potential in that middle, with spin–orbit coupling in the valence edge. It and the interface energy are means of the cell's two interfaces. The interface energy is against the bulk semiconductor and the strained contact, whose strain energy is the learned potential's, at the chemical potentials given, which are in the middle of any range that is left free, and against the pure element for any added atoms. That with no reservoir has each cell at the potentials that favour it least, of those that the two crystals allow. A relaxation has settled once its forces are under 0.12 eV/Å and the next step promises under 0.03 eV, or once they are under 0.35 eV/Å and two steps have gained under 0.03 eV.", "check_against_measurements": {"summary": "The calculated electron barriers were compared with 84 published values, for cleanly laid metals and a few silicides on 16 semiconductors, and their difference between two semiconductors under one contact was 0.42 eV off (root mean square), or 0.38 eV without two partly finished cases. Diamond, SiC, GaN and ZnO were then set aside, as their barriers had been 0.6 to 1.2 eV off in separate checks of changing the contact, and on the other eleven it was 0.30 eV off, against 0.58 eV for predicting none, with barriers that were 0.16 eV too low on average, and nearly 0.4 eV on ZnS, ZnTe and CdTe. The difference between two contacts on one III–V crystal was worse than predicting none, and so was that between two nitrides or other such compounds on Si or Ge. On Ge, counting a later comparison, six of the seven contacts that were calculated under 0.35 eV measure 0.49 to 0.60. The ordered alloys, InAs, GaSb, AlSb, AlP, BP, BAs, BeTe, CdSe, the polar faces of CdS, compound contacts on any of these but Si and Ge, hole barriers, interface energies and the effect of changing the face are unchecked.", "properties": {"electron barrier": {"bar": "missed, with an error in a change of 0.42 eV, against a bar of 0.40 and 1.50 for predicting no change, once two partly finished cases are counted", "least_change_taken_as_resolved": "0.45 eV"}}, "failed": {"a barrier's change between two contacts on one III–V crystal": "an error in a change of 0.22 eV, against a bar of 0.40 and 0.17 for predicting no change", "a barrier's change between two nitrides or other such compounds on Si or Ge": "an error in a change of 0.36 eV, against a bar of 0.40 and 0.26 for predicting no change"}}, "notes": ["every interface is clean and at 0 K; the search lets the outer 3 to 4 Å of each crystal mix, which for a reactive metal can take up most or all of the contact, as that may be only 11 Å thick", "the search is short and can miss the lowest arrangement, and the barriers have no image lowering or band bending", "the k-mesh is shifted to leave out the zone's centre, so states at a band's very edge aren't sampled; a negative barrier means that the Fermi level lies in the band, and its size is rough", "VASP supplied the band edges' small steps from the k-mesh to the true extrema, and the spin–orbit shift"], "caution": "Some of these results are doubtful; see the notes after them.", "electron_barrier_eV": 1.0, "hole_barrier_eV": 0.96, "hse06_band_gap_eV": 1.96, "interface_energy_J_per_m2": 1.44, "interface_energy_with_no_reservoir_J_per_m2": 1.7, "values_are": "means over the cells", "cells_without_a_result": 0, "barrier_standard_error_eV": 0.1, "barrier_standard_error_is": "from the 0.14 eV by which such a contact's cells usually scatter", "chemical_potentials_against_the_elements_eV": {"Zn": -0.57, "Te": -0.57, "Ir": -0.73, "Si": -0.73}, "cells": [{"contact_face": "(110)", "contact_strains_percent": [-2.4, -4.9], "area_angstrom2": 37.4, "formula": "Ir18Si17Te16Zn14", "electron_barrier_eV": 0.98, "hole_barrier_eV": 0.97, "interface_energy_J_per_m2": 1.35, "k_mesh": [4, 4, 1], "largest_force_eV_per_angstrom": 0.078, "relaxation_settled": true, "thickest_mixed_layer_angstrom": 0.0, "contact_atoms": 35, "contact_atoms_over_3.6_angstrom_from_the_semiconductors": 25, "structure_from_the_learned_potential": {"lattice_angstrom": [[4.324, 4.324, 0.0], [-4.324, 4.324, 0.0], [0.267, 3.913, 36.892]], "species": ["Si", "Si", "Ir", "Ir", "Si", "Si", "Ir", "Si", "Ir", "Te", "Te", "Zn", "Zn", "Te", "Te", "Zn", "Zn", "Te", "Te", "Zn", "Zn", "Te", "Te", "Zn", "Zn", "Te", "Te", "Zn", "Zn", "Te", "Te", "Zn", "Zn", "Te", "Te", "Zn", "Zn", "Te", "Te", "Ir", "Ir", "Si", "Si", "Ir", "Ir", "Si", "Si", "Ir", "Ir", "Si", "Si", "Ir", "Ir", "Si", "Si", "Ir", "Ir", "Si", "Si", "Ir", "Ir", "Si", "Si", "Ir", "Ir"], "cartesian_positions_angstrom": [[-1.093, 6.698, -14.384], [1.313, 5.65, -13.887], [3.362, 4.538, -13.324], [-0.893, 4.615, -13.303], [0.139, 2.402, -12.743], [-3.093, 4.337, -12.547], [-2.075, 2.323, -11.698], [0.06, 6.04, -11.702], [-2.156, 6.418, -11.542], [2.186, 4.322, -10.083], [-2.144, 4.32, -9.829], [4.268, 4.318, -8.413], [0.118, 4.335, -8.409], [0.002, 2.165, -6.909], [-0.001, 6.489, -6.894], [2.162, 6.486, -5.35], [2.162, 2.162, -5.35], [-2.162, 4.324, -3.822], [2.162, 4.324, -3.822], [4.324, 4.324, -2.293], [0.0, 4.324, -2.293], [0.0, 2.162, -0.764], [0.0, 6.486, -0.764], [2.162, 6.486, 0.764], [2.162, 2.162, 0.764], [-2.162, 4.324, 2.293], [2.162, 4.324, 2.293], [4.324, 4.324, 3.822], [0.0, 4.324, 3.822], [0.0, 2.162, 5.35], [0.0, 6.486, 5.35], [2.17, 6.483, 6.858], [2.154, 2.16, 6.87], [-2.176, 4.31, 8.411], [2.166, 4.33, 8.413], [-0.008, 4.47, 9.895], [-0.007, 8.553, 9.957], [0.044, 2.2, 11.319], [-0.068, 6.476, 11.617], [-2.099, 2.278, 13.061], [2.024, 2.198, 13.195], [-0.132, 1.186, 13.852], [-2.018, 4.401, 14.004], [0.178, 7.688, 14.649], [0.056, 3.353, 14.742], [1.177, 5.477, 14.93], [2.249, 3.246, 15.56], [-1.087, 5.436, 15.99], [3.246, 5.351, 16.161], [-3.192, 4.36, 16.573], [-0.871, 3.312, 17.062], [1.274, 2.227, 17.548], [1.289, 6.566, 17.567], [2.285, 4.363, 18.1], [-0.919, 6.346, 18.525], [0.115, 4.183, 19.076], [0.092, 8.508, 19.07], [-2.055, 3.147, 19.551], [0.286, 2.041, 20.014], [-1.854, 5.353, 20.526], [2.459, 5.372, 20.588], [-0.787, 7.51, 21.042], [0.239, 5.189, 21.611], [1.313, 3.034, 21.96], [1.303, 7.306, 22.142]]}, "structure_relaxed_in_r2scan": {"lattice_angstrom": [[4.324, 4.324, 0.0], [-4.324, 4.324, 0.0], [0.182, 4.026, 36.829]], "species": ["Si", "Si", "Ir", "Ir", "Si", "Si", "Ir", "Si", "Ir", "Te", "Te", "Zn", "Zn", "Te", "Te", "Zn", "Zn", "Te", "Te", "Zn", "Zn", "Te", "Te", "Zn", "Zn", "Te", "Te", "Zn", "Zn", "Te", "Te", "Zn", "Zn", "Te", "Te", "Zn", "Zn", "Te", "Te", "Ir", "Ir", "Si", "Si", "Ir", "Ir", "Si", "Si", "Ir", "Ir", "Si", "Si", "Ir", "Ir", "Si", "Si", "Ir", "Ir", "Si", "Si", "Ir", "Ir", "Si", "Si", "Ir", "Ir"], "cartesian_positions_angstrom": [[-1.037, 6.648, -14.47], [1.423, 5.564, -13.878], [3.427, 4.348, -13.156], [-0.867, 4.632, -13.26], [0.123, 2.371, -12.691], [-3.017, 4.356, -12.501], [-2.043, 2.29, -11.683], [-0.022, 6.48, -11.998], [-2.203, 6.388, -11.454], [2.143, 4.35, -10.073], [-2.139, 4.284, -9.776], [4.236, 4.327, -8.428], [0.134, 4.36, -8.372], [0.001, 2.168, -6.89], [-0.013, 6.51, -6.863], [2.162, 6.486, -5.35], [2.162, 2.162, -5.35], [-2.162, 4.324, -3.822], [2.162, 4.324, -3.822], [4.324, 4.324, -2.293], [0.0, 4.324, -2.293], [0.0, 2.162, -0.764], [0.0, 6.486, -0.764], [2.162, 6.486, 0.764], [2.162, 2.162, 0.764], [-2.162, 4.324, 2.293], [2.162, 4.324, 2.293], [4.324, 4.324, 3.822], [0.0, 4.324, 3.822], [0.0, 2.162, 5.35], [0.0, 6.486, 5.35], [2.173, 6.467, 6.872], [2.151, 2.144, 6.886], [-2.172, 4.293, 8.412], [2.17, 4.312, 8.413], [-0.005, 4.448, 9.915], [-0.002, 8.496, 9.97], [0.07, 2.146, 11.318], [-0.037, 6.44, 11.649], [-2.066, 2.255, 13.05], [2.059, 2.173, 13.192], [-0.108, 1.186, 13.851], [-2.004, 4.378, 14.017], [0.191, 7.684, 14.589], [0.1, 3.362, 14.684], [1.213, 5.484, 14.975], [2.277, 3.252, 15.545], [-1.052, 5.44, 15.956], [3.286, 5.339, 16.165], [-3.159, 4.344, 16.525], [-0.868, 3.303, 17.03], [1.282, 2.224, 17.508], [1.294, 6.559, 17.552], [2.279, 4.354, 18.075], [-0.905, 6.384, 18.511], [0.101, 4.218, 19.017], [0.092, 8.536, 19.041], [-2.055, 3.214, 19.503], [0.253, 2.076, 19.96], [-1.895, 5.394, 20.496], [2.393, 5.431, 20.511], [-0.808, 7.575, 21.012], [0.191, 5.216, 21.597], [1.282, 3.095, 21.922], [1.249, 7.338, 22.178]]}}, {"contact_face": "(100)", "contact_strains_percent": [-2.4, -6.0], "area_angstrom2": 37.4, "formula": "Ir16Si16Te16Zn15", "electron_barrier_eV": 1.01, "hole_barrier_eV": 0.95, "interface_energy_J_per_m2": 1.53, "k_mesh": [4, 4, 1], "largest_force_eV_per_angstrom": 0.072, "relaxation_settled": true, "thickest_mixed_layer_angstrom": 0.0, "contact_atoms": 32, "contact_atoms_over_3.6_angstrom_from_the_semiconductors": 23, "structure_from_the_learned_potential": {"lattice_angstrom": [[4.324, 4.324, 0.0], [-4.324, 4.324, 0.0], [-0.222, 0.092, 36.686]], "species": ["Ir", "Ir", "Ir", "Ir", "Si", "Si", "Si", "Si", "Ir", "Ir", "Zn", "Te", "Te", "Zn", "Zn", "Te", "Te", "Zn", "Zn", "Te", "Te", "Zn", "Zn", "Te", "Te", "Zn", "Zn", "Te", "Te", "Zn", "Zn", "Te", "Te", "Zn", "Zn", "Te", "Te", "Zn", "Zn", "Te", "Te", "Ir", "Ir", "Si", "Si", "Si", "Si", "Ir", "Ir", "Ir", "Ir", "Si", "Si", "Si", "Si", "Ir", "Ir", "Ir", "Ir", "Si", "Si", "Si", "Si"], "cartesian_positions_angstrom": [[-0.877, 1.149, -15.136], [-3.023, 3.316, -15.121], [-0.245, 3.962, -14.961], [-2.391, 6.102, -14.95], [1.889, 3.923, -13.99], [-0.26, 6.087, -13.894], [-3.604, 4.963, -13.3], [-1.358, 2.77, -13.293], [2.948, 5.007, -12.295], [0.9, 7.249, -12.256], [-1.069, 6.457, -10.943], [-2.292, 4.262, -10.062], [2.198, 4.355, -9.846], [-0.107, 4.258, -8.501], [-4.285, 4.376, -8.325], [0.007, 2.202, -6.857], [-0.011, 6.447, -6.924], [2.162, 6.486, -5.35], [2.162, 2.162, -5.35], [-2.162, 4.324, -3.822], [2.162, 4.324, -3.822], [4.324, 4.324, -2.293], [0.0, 4.324, -2.293], [0.0, 2.162, -0.764], [0.0, 6.486, -0.764], [2.162, 6.486, 0.764], [2.162, 2.162, 0.764], [-2.162, 4.324, 2.293], [2.162, 4.324, 2.293], [4.324, 4.324, 3.822], [0.0, 4.324, 3.822], [0.0, 2.162, 5.35], [0.0, 6.486, 5.35], [2.168, 6.489, 6.872], [2.156, 2.156, 6.86], [2.146, 4.311, 8.407], [-2.146, 4.333, 8.418], [-0.007, 8.517, 9.88], [0.009, 4.384, 9.965], [-0.042, 2.1, 11.354], [0.05, 6.496, 11.568], [2.099, 2.277, 13.094], [-2.063, 2.264, 13.215], [-2.007, 4.491, 13.95], [0.071, 2.607, 14.141], [3.26, 3.429, 14.732], [1.06, 5.526, 14.876], [-3.249, 3.44, 15.731], [-1.065, 1.239, 15.796], [-0.466, 4.106, 15.906], [1.735, 1.874, 15.916], [-0.462, 6.254, 16.907], [1.704, 4.01, 16.916], [-1.569, 2.937, 17.706], [0.586, 0.746, 17.668], [-0.028, 4.484, 18.772], [2.137, 2.314, 18.785], [0.627, 7.284, 18.722], [2.786, 5.128, 18.719], [-2.147, 4.517, 19.784], [0.015, 2.356, 19.775], [1.062, 5.572, 20.598], [3.24, 3.393, 20.607]]}, "structure_relaxed_in_r2scan": {"lattice_angstrom": [[4.324, 4.324, 0.0], [-4.324, 4.324, 0.0], [-0.218, 0.074, 36.563]], "species": ["Ir", "Ir", "Ir", "Ir", "Si", "Si", "Si", "Si", "Ir", "Ir", "Zn", "Te", "Te", "Zn", "Zn", "Te", "Te", "Zn", "Zn", "Te", "Te", "Zn", "Zn", "Te", "Te", "Zn", "Zn", "Te", "Te", "Zn", "Zn", "Te", "Te", "Zn", "Zn", "Te", "Te", "Zn", "Zn", "Te", "Te", "Ir", "Ir", "Si", "Si", "Si", "Si", "Ir", "Ir", "Ir", "Ir", "Si", "Si", "Si", "Si", "Ir", "Ir", "Ir", "Ir", "Si", "Si", "Si", "Si"], "cartesian_positions_angstrom": [[-0.872, 1.166, -15.067], [-3.037, 3.323, -15.062], [-0.221, 4.005, -14.902], [-2.371, 6.149, -14.863], [1.907, 3.973, -13.964], [-0.272, 6.089, -13.798], [-3.587, 4.957, -13.24], [-1.365, 2.823, -13.26], [2.969, 5.074, -12.25], [0.942, 7.272, -12.21], [-1.036, 6.423, -10.948], [-2.3, 4.286, -10.039], [2.193, 4.318, -9.868], [-0.108, 4.248, -8.512], [-4.306, 4.345, -8.33], [0.002, 2.183, -6.86], [-0.012, 6.429, -6.908], [2.162, 6.486, -5.35], [2.162, 2.162, -5.35], [-2.162, 4.324, -3.822], [2.162, 4.324, -3.822], [4.324, 4.324, -2.293], [0.0, 4.324, -2.293], [0.0, 2.162, -0.764], [0.0, 6.486, -0.764], [2.162, 6.486, 0.764], [2.162, 2.162, 0.764], [-2.162, 4.324, 2.293], [2.162, 4.324, 2.293], [4.324, 4.324, 3.822], [0.0, 4.324, 3.822], [0.0, 2.162, 5.35], [0.0, 6.486, 5.35], [2.169, 6.485, 6.884], [2.153, 2.162, 6.877], [2.14, 4.318, 8.414], [-2.162, 4.328, 8.411], [-0.012, 8.516, 9.91], [-0.013, 4.399, 9.97], [-0.012, 2.123, 11.354], [0.03, 6.489, 11.593], [2.104, 2.285, 13.109], [-2.063, 2.252, 13.159], [-1.993, 4.468, 13.948], [0.049, 2.585, 14.144], [3.261, 3.437, 14.775], [1.074, 5.513, 14.828], [-3.246, 3.402, 15.722], [-1.088, 1.258, 15.808], [-0.469, 4.124, 15.889], [1.76, 1.878, 15.904], [-0.447, 6.251, 16.884], [1.687, 4.006, 16.89], [-1.557, 2.933, 17.686], [0.602, 0.756, 17.641], [-0.024, 4.489, 18.742], [2.146, 2.312, 18.752], [0.656, 7.303, 18.685], [2.814, 5.132, 18.68], [-2.138, 4.526, 19.752], [0.027, 2.364, 19.727], [1.078, 5.596, 20.546], [3.256, 3.402, 20.563]]}}], "notes_on_the_results": {"notes": ["in cell 1 the two interfaces together are rich in the semiconductor's anions, as the search could choose among a face's endings and add atoms; a real contact with fewer to draw on could have another barrier", "the search could add or remove atoms at the chemical potentials given, as if from a reservoir, and the interface energy includes what that gained; had the two crystals been their only source, with pure elements left over, the same cells would give 1.70 J/m², or less if those elements reacted in turn", "the learned potential has this contact's own cell up to 5% from r²SCAN's, so its choice of cells, and the strain energy that the interface energy rests on, are less sure", "the calculated gap is 0.2 to 0.4 eV narrower than the measured one"]}, "run_times": ["structure search with the learned potential PET-MAD, 2 runs (63 to 65 atoms): 408 to 665 s each on 16 vCPUs (AMD EPYC).", "r²SCAN relaxation in our DFT code, 2 runs (63 to 65 atoms): 47 to 100 s each on 16 vCPUs (AMD EPYC).", "r²SCAN single point in our DFT code (65 atoms): 264 s on 16 vCPUs (Intel Xeon).", "r²SCAN single point in our DFT code (63 atoms): 55 s on 16 vCPUs (AMD EPYC)."]}